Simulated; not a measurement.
{"formula": "Nb2Ru5SnB2", "space_group": "P4/mbm", "property": "Bader charges", "method": {"name": "r²SCAN, with Bader's analysis of the density", "program": "our DFT code", "known_error": "In our tests on over 100 crystals, our DFT code's and VASP's mean charges of an element differed by 0.01 e in the median, and by about 0.3 e at most, in perchlorates, where our DFT code's match a calculation with all the electrons."}, "notes": ["Sites are numbered by element in the order of the structure's list, and are given only where an element's atoms differ by 0.05 e or more.", "A Bader charge is not an oxidation state: in a salt it's usually smaller, and in an alloy it also counts how the atoms share the space.", "Our own script averages the atoms' charges, and gives any maximum of the density on a bond between two like atoms of a non-metal or metalloid to those atoms.", "Electrons between the atoms, as in an electride, count as an atom's unless the density has a maximum there.", "The values leave out spin–orbit coupling."], "values": {"mean_charges_e": {"Nb": 1.36, "Ru": -0.56, "Sn": 0.52, "B": -0.24}, "charges_of_unlike_sites_e": {"Ru1": -0.42, "Ru2": -0.59}, "mean_basin_volumes_Å3": {"Nb": 13.2, "Ru": 15.7, "Sn": 14.7, "B": 7.2}}, "structure": {"cell": {"a": 9.43, "c": 3.008}, "sites": [["Nb", "4g", 0.1765, 0.6765, 0], ["Ru", "2c", 0, 0.5, 0.5], ["Ru", "8j", 0.0707, 0.2216, 0.5], ["Sn", "2a", 0, 0, 0], ["B", "4g", 0.3783, 0.8783, 0]], "relaxed_in": "r²SCAN", "starting_structure": "a calculated one from the Alexandria database"}, "ground_state": {"method": "r²SCAN", "program": "our DFT code", "energy_above_hull_meV_per_atom": 0, "magnetic_order": "none"}, "run_times": {"this_property": ["Our DFT code, r²SCAN single point with Bader charges (20 atoms, 324 k-points): 23 s on 16 vCPUs (AMD EPYC)."]}}